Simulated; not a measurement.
{"material": "Ta₅B₆ on AlGaN₂(10-10)", "family": "contacts to nitride semiconductors", "design": {"semiconductor": "AlGaN2", "face": "(10-10)", "contact": "Ta5B6"}, "name": "Ta₅B₆ on AlGaN₂(10-10)", "semiconductor": "AlGaN2", "semiconductor_face": "(10-10)", "contact": "Ta5B6", "contact_structure": "relaxed from COD 1511648", "contact_space_group": "Cmmm", "spin": "none, so any magnetic order is left out", "terminating_element": null, "segregated_element": null, "method": "Periodic cells of alternating semiconductor and contact, each with two interfaces and its own orientation of the contact, which takes the strain. The learned potential PET-MAD chose each cell's endings and arrangement. Our DFT code then relaxed all but the semiconductor's middle in r²SCAN (PAW, 480 eV). A barrier joins r²SCAN's Fermi level to the bulk's HSE06 band edges through the electrostatic potential in that middle, with spin–orbit coupling in the valence edge. It is the named face's, and the interface energy is the mean of that face's and the opposite one's. The interface energy is against the bulk semiconductor and the strained contact, whose strain energy is the learned potential's, at the chemical potentials given, which are in the middle of any range that is left free, and against the pure element for any added atoms. That with no reservoir has each cell at the potentials that favour it least, of those that the two crystals allow with the difference between the two mixed elements held as given. A relaxation has settled once its forces are under 0.12 eV/Å and the next step promises under 0.03 eV, or once they are under 0.35 eV/Å and two steps have gained under 0.03 eV.", "check_against_measurements": {"summary": "This method failed its comparison with measurements on such contacts. Against published electron barriers of 13 contacts on GaN and AlN, it was 1.16 eV off (root mean square), though studies of n-type and p-type layers differ by more than that among themselves. Within one study, the difference between two contacts was 1.00 eV off, which is worse than the 0.42 eV of predicting none. AlGaN₂, BN, most compounds and interface energies are unchecked. That comparison came before the search was made to favour stoichiometric faces, and a rerun of most of its cases was still worse than predicting none. The calculated gaps of GaN and AlN are 3.15 and 5.61 eV, against a measured 3.43 (Liu et al., MRS Proceedings) and 6.02 (Physical Review B 82, 075208, 2010). So these values are this method's, and aren't known to be a real contact's.", "properties": {}}, "notes": ["with one cell, the barrier is that of the arrangement found, and another search could give a different one", "this face is nonpolar, but the ordered crystal's two sides differ, so the barrier is one side's, and is rough, as the potential's slope in the semiconductor's middle is followed in a straight line to the face", "every interface is clean and at 0 K; the search lets the outer 3 to 4 Å of each crystal mix, which for a reactive metal can take up most or all of the contact, as that may be only 11 Å thick", "the search is short and can miss the lowest arrangement, and the barriers have no image lowering or band bending", "the k-mesh is shifted to leave out the zone's centre, so states at a band's very edge aren't sampled; a negative barrier means that the Fermi level lies in the band, and its size is rough", "VASP supplied the band edges' small steps from the k-mesh to the true extrema, and the spin–orbit shift", "the two mixed elements' chemical potentials differ as the energies of formation of AlN and GaN do, or as nearly as the contact allows", "in choosing the cells, any more or less N than a stoichiometric face has was priced at whichever end of the semiconductor's range of chemical potentials favours it least", "AlGaN₂ is an ordered crystal, which stands for the alloy with equal parts"], "electron_barrier_eV": 1.74, "hole_barrier_eV": 2.44, "hse06_band_gap_eV": 4.18, "interface_energy_J_per_m2": 2.42, "interface_energy_with_no_reservoir_J_per_m2": 2.92, "values_are": "means over the cells", "cells_without_a_result": 0, "barrier_standard_error_eV": 0.27, "barrier_standard_error_is": "from the 0.27 eV by which such a contact's cells usually scatter", "chemical_potentials_against_the_elements_eV": {"Al": -2.6, "Ga": -0.65, "N": -0.65, "Ta": -0.93, "B": -0.78}, "cells": [{"contact_face": "(010)", "contact_strains_percent": [3.4, 0.1], "area_angstrom2": 64.1, "formula": "Al36B38Ga40N76Ta36", "electron_barrier_eV": 1.74, "hole_barrier_eV": 2.44, "interface_energy_J_per_m2": 2.42, "rough_electron_barrier_at_the_opposite_face_eV": 1.53, "k_mesh": [4, 4, 1], "largest_force_eV_per_angstrom": 0.033, "relaxation_settled": true, "thickest_mixed_layer_angstrom": 0.0, "contact_atoms": 74, "contact_atoms_over_3.6_angstrom_from_the_semiconductors": 48, "structure_from_the_learned_potential": {"lattice_angstrom": [[6.291, 0.0, 0.0], [0.0, 10.195, 0.0], [-1.556, 4.666, 39.656]], "species": ["Ta", "Ta", "Ta", "Ta", "Ta", "Ta", "B", "B", "B", "B", "B", "B", "B", "B", "B", "B", "B", "B", "Ta", "Ta", "Ta", "Ta", "Ta", "Ta", "B", "B", "Ga", "Ga", "N", "N", "N", "N", "Ga", "Ga", "Al", "Al", "N", "N", "N", "N", "Al", "Al", "N", "N", "Ga", "Ga", "N", "N", "Ga", "Ga", "Al", "Al", "N", "N", "Al", "Al", "N", "N", "N", "N", "N", "N", "Ga", "Ga", "Ga", "Ga", "Al", "N", "Al", "N", "Al", "N", "Al", "N", "Ga", "N", "Ga", "N", "Ga", "N", "Ga", "N", "Al", "N", "Al", "N", "Al", "N", "Al", "N", "Ga", "N", "Ga", "N", "Ga", "N", "Ga", "N", "Al", "N", "Al", "N", "Al", "N", "Al", "N", "Ga", "N", "Ga", "N", "Ga", "N", "Ga", "N", "Al", "N", "Al", "N", "Al", "N", "Al", "N", "Ga", "N", "Ga", "N", "Ga", "N", "Ga", "N", "Al", "N", "Al", "N", "Al", "N", "Al", "N", "Ga", "N", "Ga", "N", "Ga", "N", "Ga", "N", "N", "N", "Al", "Al", "N", "N", "Al", "Al", "Ga", "Ga", "Ga", "Ga", "N", "N", "N", "N", "N", "N", "N", "N", "Al", "Al", "Al", "Al", "Ga", "Ga", "Ga", "Ga", "N", "N", "N", "N", "Ta", "Ta", "Ta", "Ta", "Ta", "Ta", "B", "B", "B", "B", "B", "B", "B", "B", "B", "B", "B", "B", "Ta", "Ta", "Ta", "Ta", "Ta", "Ta", "Ta", "Ta", "Ta", "Ta", "Ta", "Ta", "B", "B", "B", "B", "B", "B", "B", "B", "B", "B", "B", "B", "Ta", "Ta", "Ta", "Ta", "Ta", "Ta"], "cartesian_positions_angstrom": [[3.143, 3.295, -17.474], [-0.002, 3.295, -17.474], [3.143, 6.767, -17.359], [-0.002, 6.767, -17.359], [3.142, 10.079, -17.331], [-0.003, 10.079, -17.331], [4.716, 5.023, -16.791], [1.57, 5.023, -16.791], [1.57, 1.592, -16.716], [4.715, 1.592, -16.716], [4.714, 8.41, -16.46], [1.568, 8.41, -16.46], [3.144, 4.998, -15.823], [6.289, 4.998, -15.823], [3.143, 1.632, -15.748], [6.289, 1.632, -15.748], [6.286, 8.405, -15.549], [3.141, 8.405, -15.549], [1.572, 3.327, -15.057], [4.718, 3.327, -15.057], [4.719, 6.478, -14.731], [1.573, 6.478, -14.731], [4.716, 0.124, -14.655], [1.571, 0.125, -14.655], [0.001, 4.792, -14.081], [3.147, 4.792, -14.081], [0.005, 8.199, -13.202], [3.15, 8.198, -13.202], [-0.001, 5.882, -13.143], [3.145, 5.883, -13.143], [0.0, 0.301, -13.136], [3.146, 0.301, -13.136], [-0.002, 2.345, -13.132], [3.144, 2.345, -13.132], [-0.0, 5.114, -11.373], [3.145, 5.114, -11.373], [-0.001, 3.192, -11.377], [3.145, 3.192, -11.377], [6.289, 8.309, -11.314], [3.143, 8.309, -11.314], [3.146, 10.193, -11.268], [0.0, 10.193, -11.267], [4.718, 5.652, -10.467], [1.572, 5.652, -10.467], [4.716, 7.607, -10.444], [1.571, 7.607, -10.444], [1.573, 0.597, -10.422], [4.718, 0.597, -10.422], [4.718, 2.561, -10.432], [1.572, 2.561, -10.432], [4.718, 5.098, -8.62], [1.573, 5.098, -8.62], [1.572, 8.298, -8.642], [4.717, 8.298, -8.642], [1.573, 10.196, -8.599], [4.718, 10.196, -8.599], [4.717, 3.21, -8.627], [1.572, 3.21, -8.627], [3.145, 5.678, -7.729], [6.29, 5.677, -7.729], [3.145, 0.578, -7.713], [6.29, 0.578, -7.713], [3.145, 7.641, -7.715], [6.29, 7.641, -7.715], [3.145, 2.544, -7.71], [6.29, 2.544, -7.71], [3.146, 0.007, -5.89], [3.145, 8.308, -5.909], [3.146, 5.107, -5.897], [3.145, 3.213, -5.908], [0.001, 0.007, -5.89], [-0.0, 8.308, -5.909], [0.001, 5.107, -5.897], [-0.0, 3.212, -5.908], [1.573, 7.647, -4.994], [1.573, 5.681, -4.994], [1.573, 2.55, -4.994], [1.573, 0.584, -4.994], [4.718, 7.647, -4.994], [4.718, 5.681, -4.994], [4.718, 2.55, -4.994], [4.718, 0.584, -4.994], [4.718, 0.012, -3.178], [4.718, 8.314, -3.178], [4.718, 5.109, -3.178], [4.718, 3.217, -3.178], [1.573, 0.012, -3.178], [1.573, 8.314, -3.178], [1.573, 5.109, -3.178], [1.573, 3.217, -3.178], [3.145, 7.647, -2.27], [3.145, 5.681, -2.27], [3.145, 2.55, -2.27], [3.145, 0.584, -2.27], [0.0, 7.647, -2.27], [0.0, 5.681, -2.27], [0.0, 2.55, -2.27], [0.0, 0.584, -2.27], [0.0, 0.012, -0.454], [0.0, 8.314, -0.454], [0.0, 5.109, -0.454], [0.0, 3.217, -0.454], [3.145, 0.012, -0.454], [3.145, 8.314, -0.454], [3.145, 5.109, -0.454], [3.145, 3.217, -0.454], [4.718, 7.647, 0.454], [4.718, 5.681, 0.454], [4.718, 2.55, 0.454], [4.718, 0.584, 0.454], [1.573, 7.647, 0.454], [1.573, 5.681, 0.454], [1.573, 2.55, 0.454], [1.573, 0.584, 0.454], [1.573, 0.012, 2.27], [1.573, 8.314, 2.27], [1.573, 5.109, 2.27], [1.573, 3.217, 2.27], [4.718, 0.012, 2.27], [4.718, 8.314, 2.27], [4.718, 5.109, 2.27], [4.718, 3.217, 2.27], [0.0, 7.647, 3.178], [0.0, 5.681, 3.178], [0.0, 2.55, 3.178], [0.0, 0.584, 3.178], [3.145, 7.647, 3.178], [3.145, 5.681, 3.178], [3.145, 2.55, 3.178], [3.145, 0.584, 3.178], [3.145, 0.012, 4.994], [3.145, 8.314, 4.994], [3.145, 5.109, 4.994], [3.145, 3.217, 4.994], [0.0, 0.012, 4.994], [0.0, 8.314, 4.994], [0.0, 5.109, 4.994], [0.0, 3.217, 4.994], [1.573, 7.646, 5.883], [1.572, 5.683, 5.913], [1.573, 2.55, 5.888], [1.572, 0.586, 5.919], [4.718, 7.646, 5.883], [4.718, 5.683, 5.913], [4.718, 2.55, 5.888], [4.718, 0.586, 5.919], [4.717, 8.316, 7.695], [1.572, 8.316, 7.695], [1.574, 5.108, 7.728], [4.719, 5.108, 7.728], [4.719, 3.213, 7.706], [1.573, 3.213, 7.706], [4.719, 10.206, 7.737], [1.574, 10.206, 7.737], [6.29, 7.653, 8.574], [3.144, 7.653, 8.574], [3.146, 2.534, 8.587], [6.292, 2.534, 8.587], [6.292, 5.691, 8.654], [3.146, 5.691, 8.654], [3.146, 0.575, 8.677], [6.291, 0.575, 8.677], [3.147, 3.209, 10.383], [0.002, 3.209, 10.383], [3.14, 8.318, 10.386], [6.286, 8.318, 10.386], [0.003, 5.086, 10.463], [3.148, 5.086, 10.463], [3.148, 10.232, 10.52], [0.002, 10.232, 10.52], [4.71, 7.609, 11.277], [1.565, 7.609, 11.277], [4.72, 2.679, 11.336], [1.574, 2.679, 11.336], [4.721, 5.567, 11.434], [1.575, 5.567, 11.434], [1.574, 0.659, 11.454], [4.72, 0.659, 11.454], [1.586, 4.683, 13.489], [4.731, 4.683, 13.489], [4.731, 1.087, 13.53], [1.586, 1.087, 13.53], [1.592, 7.974, 13.828], [4.738, 7.974, 13.828], [0.013, 2.876, 14.319], [3.158, 2.876, 14.319], [3.16, 9.681, 14.44], [0.015, 9.681, 14.44], [0.015, 6.274, 14.442], [3.16, 6.274, 14.442], [1.585, 2.883, 15.27], [4.73, 2.883, 15.27], [4.732, 6.233, 15.422], [1.586, 6.233, 15.422], [1.586, 9.718, 15.448], [4.732, 9.718, 15.448], [3.159, 4.544, 16.097], [0.014, 4.544, 16.097], [0.014, 1.22, 16.112], [3.159, 1.22, 16.112], [3.159, 7.973, 16.187], [0.014, 7.973, 16.187], [4.732, 2.884, 17.952], [4.732, 9.703, 17.965], [4.732, 6.251, 17.962], [1.586, 2.884, 17.952], [1.586, 9.703, 17.965], [1.586, 6.251, 17.962], [0.013, 4.561, 18.685], [0.013, 1.203, 18.686], [0.013, 7.974, 18.683], [3.158, 4.561, 18.685], [3.158, 1.203, 18.686], [3.159, 7.974, 18.683], [4.731, 4.564, 19.732], [4.732, 1.2, 19.729], [4.732, 7.975, 19.7], [1.586, 4.564, 19.732], [1.586, 1.2, 19.729], [1.586, 7.975, 19.7], [0.014, 2.886, 20.476], [0.015, 9.698, 20.421], [0.015, 6.252, 20.429], [3.159, 2.886, 20.476], [3.16, 9.698, 20.421], [3.16, 6.252, 20.429]]}, "structure_relaxed_in_r2scan": {"lattice_angstrom": [[6.291, 0.0, 0.0], [0.0, 10.195, 0.0], [-1.563, 4.246, 39.653]], "species": ["Ta", "Ta", "Ta", "Ta", "Ta", "Ta", "B", "B", "B", "B", "B", "B", "B", "B", "B", "B", "B", "B", "Ta", "Ta", "Ta", "Ta", "Ta", "Ta", "B", "B", "Ga", "Ga", "N", "N", "N", "N", "Ga", "Ga", "Al", "Al", "N", "N", "N", "N", "Al", "Al", "N", "N", "Ga", "Ga", "N", "N", "Ga", "Ga", "Al", "Al", "N", "N", "Al", "Al", "N", "N", "N", "N", "N", "N", "Ga", "Ga", "Ga", "Ga", "Al", "N", "Al", "N", "Al", "N", "Al", "N", "Ga", "N", "Ga", "N", "Ga", "N", "Ga", "N", "Al", "N", "Al", "N", "Al", "N", "Al", "N", "Ga", "N", "Ga", "N", "Ga", "N", "Ga", "N", "Al", "N", "Al", "N", "Al", "N", "Al", "N", "Ga", "N", "Ga", "N", "Ga", "N", "Ga", "N", "Al", "N", "Al", "N", "Al", "N", "Al", "N", "Ga", "N", "Ga", "N", "Ga", "N", "Ga", "N", "Al", "N", "Al", "N", "Al", "N", "Al", "N", "Ga", "N", "Ga", "N", "Ga", "N", "Ga", "N", "N", "N", "Al", "Al", "N", "N", "Al", "Al", "Ga", "Ga", "Ga", "Ga", "N", "N", "N", "N", "N", "N", "N", "N", "Al", "Al", "Al", "Al", "Ga", "Ga", "Ga", "Ga", "N", "N", "N", "N", "Ta", "Ta", "Ta", "Ta", "Ta", "Ta", "B", "B", "B", "B", "B", "B", "B", "B", "B", "B", "B", "B", "Ta", "Ta", "Ta", "Ta", "Ta", "Ta", "Ta", "Ta", "Ta", "Ta", "Ta", "Ta", "B", "B", "B", "B", "B", "B", "B", "B", "B", "B", "B", "B", "Ta", "Ta", "Ta", "Ta", "Ta", "Ta"], "cartesian_positions_angstrom": [[3.145, 3.274, -17.491], [-0.0, 3.274, -17.491], [3.145, 6.747, -17.409], [-0.0, 6.747, -17.409], [3.145, 10.093, -17.368], [-0.0, 10.093, -17.368], [4.718, 5.02, -16.81], [1.572, 5.02, -16.81], [1.572, 1.59, -16.716], [4.718, 1.59, -16.716], [4.718, 8.387, -16.474], [1.572, 8.387, -16.474], [3.145, 4.999, -15.834], [6.29, 4.999, -15.834], [3.145, 1.62, -15.761], [6.29, 1.62, -15.761], [6.29, 8.431, -15.581], [3.145, 8.431, -15.581], [1.572, 3.323, -15.08], [4.718, 3.323, -15.08], [4.718, 6.491, -14.736], [1.572, 6.491, -14.736], [4.718, 0.077, -14.688], [1.572, 0.077, -14.688], [-0.0, 4.774, -14.075], [3.145, 4.774, -14.075], [-0.0, 8.191, -13.208], [3.145, 8.191, -13.208], [-0.0, 5.885, -13.155], [3.145, 5.885, -13.155], [-0.0, 0.272, -13.167], [3.145, 0.272, -13.167], [-0.0, 2.379, -13.134], [3.145, 2.379, -13.134], [-0.0, 5.123, -11.378], [3.145, 5.123, -11.378], [-0.0, 3.204, -11.348], [3.145, 3.204, -11.348], [6.291, 8.318, -11.291], [3.145, 8.318, -11.291], [3.145, 10.194, -11.29], [-0.0, 10.194, -11.29], [4.718, 5.664, -10.458], [1.572, 5.664, -10.458], [4.718, 7.618, -10.446], [1.572, 7.618, -10.446], [1.572, 0.605, -10.427], [4.718, 0.605, -10.427], [4.718, 2.568, -10.434], [1.572, 2.568, -10.434], [4.718, 5.102, -8.629], [1.573, 5.102, -8.629], [1.573, 8.303, -8.629], [4.718, 8.303, -8.629], [1.573, 10.2, -8.615], [4.718, 10.2, -8.615], [4.718, 3.212, -8.613], [1.573, 3.212, -8.613], [3.145, 5.682, -7.723], [6.291, 5.682, -7.723], [3.145, 0.582, -7.713], [6.291, 0.582, -7.713], [3.145, 7.644, -7.719], [6.291, 7.644, -7.719], [3.145, 2.546, -7.713], [6.291, 2.546, -7.713], [3.145, 0.007, -5.898], [3.145, 8.308, -5.903], [3.145, 5.107, -5.903], [3.145, 3.212, -5.9], [-0.0, 0.007, -5.898], [-0.0, 8.308, -5.903], [-0.0, 5.107, -5.903], [-0.0, 3.212, -5.9], [1.573, 7.647, -4.994], [1.573, 5.681, -4.994], [1.573, 2.55, -4.994], [1.573, 0.584, -4.994], [4.718, 7.647, -4.994], [4.718, 5.681, -4.994], [4.718, 2.55, -4.994], [4.718, 0.584, -4.994], [4.718, 0.012, -3.178], [4.718, 8.314, -3.178], [4.718, 5.109, -3.178], [4.718, 3.217, -3.178], [1.573, 0.012, -3.178], [1.573, 8.314, -3.178], [1.573, 5.109, -3.178], [1.573, 3.217, -3.178], [3.145, 7.647, -2.27], [3.145, 5.681, -2.27], [3.145, 2.55, -2.27], [3.145, 0.584, -2.27], [0.0, 7.647, -2.27], [0.0, 5.681, -2.27], [0.0, 2.55, -2.27], [0.0, 0.584, -2.27], [0.0, 0.012, -0.454], [0.0, 8.314, -0.454], [0.0, 5.109, -0.454], [0.0, 3.217, -0.454], [3.145, 0.012, -0.454], [3.145, 8.314, -0.454], [3.145, 5.109, -0.454], [3.145, 3.217, -0.454], [4.718, 7.647, 0.454], [4.718, 5.681, 0.454], [4.718, 2.55, 0.454], [4.718, 0.584, 0.454], [1.573, 7.647, 0.454], [1.573, 5.681, 0.454], [1.573, 2.55, 0.454], [1.573, 0.584, 0.454], [1.573, 0.012, 2.27], [1.573, 8.314, 2.27], [1.573, 5.109, 2.27], [1.573, 3.217, 2.27], [4.718, 0.012, 2.27], [4.718, 8.314, 2.27], [4.718, 5.109, 2.27], [4.718, 3.217, 2.27], [0.0, 7.647, 3.178], [0.0, 5.681, 3.178], [0.0, 2.55, 3.178], [0.0, 0.584, 3.178], [3.145, 7.647, 3.178], [3.145, 5.681, 3.178], [3.145, 2.55, 3.178], [3.145, 0.584, 3.178], [3.145, 0.012, 4.994], [3.145, 8.314, 4.994], [3.145, 5.109, 4.994], [3.145, 3.217, 4.994], [0.0, 0.012, 4.994], [0.0, 8.314, 4.994], [0.0, 5.109, 4.994], [0.0, 3.217, 4.994], [1.573, 7.657, 5.894], [1.573, 5.701, 5.935], [1.573, 2.577, 5.902], [1.573, 0.612, 5.883], [4.718, 7.657, 5.894], [4.718, 5.701, 5.935], [4.718, 2.577, 5.902], [4.718, 0.612, 5.883], [4.72, 8.358, 7.686], [1.574, 8.358, 7.686], [1.574, 5.176, 7.795], [4.72, 5.176, 7.795], [4.72, 3.293, 7.696], [1.574, 3.293, 7.696], [4.719, 10.257, 7.692], [1.574, 10.257, 7.692], [6.292, 7.71, 8.6], [3.147, 7.71, 8.6], [3.147, 2.642, 8.592], [6.293, 2.642, 8.592], [6.293, 5.755, 8.766], [3.147, 5.755, 8.766], [3.147, 0.69, 8.567], [6.292, 0.69, 8.567], [3.149, 3.261, 10.396], [0.004, 3.261, 10.396], [3.147, 8.528, 10.313], [6.292, 8.528, 10.313], [0.004, 5.152, 10.648], [3.15, 5.152, 10.648], [3.148, 10.402, 10.378], [0.002, 10.402, 10.378], [4.719, 8.178, 11.35], [1.574, 8.178, 11.35], [4.721, 2.707, 11.388], [1.576, 2.707, 11.388], [4.723, 5.5, 11.722], [1.578, 5.5, 11.722], [1.575, 0.694, 11.33], [4.721, 0.694, 11.33], [1.58, 4.361, 13.51], [4.726, 4.361, 13.51], [4.725, 0.716, 13.432], [1.58, 0.716, 13.432], [1.581, 7.407, 13.72], [4.726, 7.407, 13.72], [0.008, 2.447, 14.307], [3.153, 2.447, 14.307], [3.153, 9.265, 14.335], [0.008, 9.265, 14.335], [0.008, 5.844, 14.511], [3.154, 5.844, 14.511], [1.581, 2.449, 15.243], [4.726, 2.449, 15.243], [4.727, 5.812, 15.473], [1.581, 5.812, 15.473], [1.581, 9.267, 15.304], [4.726, 9.267, 15.304], [3.154, 4.087, 16.106], [0.009, 4.087, 16.106], [0.008, 0.751, 16.055], [3.154, 0.751, 16.055], [3.154, 7.617, 16.133], [0.009, 7.617, 16.133], [4.727, 2.453, 17.927], [4.727, 9.282, 17.925], [4.727, 5.845, 17.935], [1.582, 2.453, 17.927], [1.582, 9.282, 17.925], [1.582, 5.845, 17.935], [0.009, 4.149, 18.653], [0.009, 0.774, 18.648], [0.009, 7.561, 18.649], [3.154, 4.149, 18.653], [3.154, 0.774, 18.648], [3.154, 7.561, 18.649], [4.727, 4.147, 19.7], [4.727, 0.779, 19.701], [4.727, 7.567, 19.668], [1.582, 4.147, 19.7], [1.582, 0.779, 19.701], [1.582, 7.567, 19.668], [0.009, 2.468, 20.432], [0.009, 9.289, 20.396], [0.009, 5.84, 20.39], [3.154, 2.468, 20.432], [3.154, 9.289, 20.396], [3.154, 5.84, 20.39]]}}], "notes_on_the_results": {"notes": ["the search could add or remove atoms at the chemical potentials given, as if from a reservoir, and the interface energy includes what that gained; had the two crystals been their only source, with pure elements left over or the alloy's proportions shifted, the same cells would give 2.92 J/m², or less if those elements reacted in turn"]}, "run_times": ["structure search with the learned potential PET-MAD (226 atoms): 1,297 s on 16 vCPUs (AMD EPYC).", "r²SCAN relaxation in our DFT code (226 atoms): 424 s on 16 vCPUs (AMD EPYC).", "r²SCAN single point in our DFT code (226 atoms): 1,244 s on 16 vCPUs (AMD EPYC)."]}